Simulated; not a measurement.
{"formula": "BaAu4Si2", "space_group": "Cmmm", "property": "electric field gradients and quadrupole couplings", "method": {"name": "r²SCAN", "program": "dft", "known_error": "These runs use's own PAW data, which differ from the ground state's."}, "notes": ["The gradients are for atoms at rest. Vzz is the tensor's principal value of largest size. A coupling is the size of eQVzz/h, for the isotope's tabulated quadrupole moment Q (Stone, IAEA, INDC(NDS)-0833, 2021). A site's number counts its element's sites in the structure's order.", "Spin–orbit coupling is left out, which can move the gradients at and beside Au. In our tests it moved some heavy elements' by next to nothing, and Bi's in Bi₂Se₃ by over half."], "caution": "Some of these results are doubtful; see the notes after them.", "values": {"sites": {"Ba": {"Vzz_1e21_V_per_m2": -2.82, "asymmetry": 0.64, "isotope": "137Ba", "quadrupole_coupling_size_MHz": 16.1, "highest_NQR_line_MHz": 8.57}, "Au1": {"Vzz_1e21_V_per_m2": -14.3, "asymmetry": 0.61, "Vzz_axis": "along c", "isotope": "197Au", "quadrupole_coupling_size_MHz": 190, "highest_NQR_line_MHz": 100}, "Au2": {"Vzz_1e21_V_per_m2": 13.5, "asymmetry": 0.9, "Vzz_axis": "along c", "isotope": "197Au", "quadrupole_coupling_size_MHz": 178, "highest_NQR_line_MHz": 101}, "Si": {"Vzz_1e21_V_per_m2": 2.76, "asymmetry": 0.12}}}, "structure": {"cell": {"a": 4.567, "b": 13.489, "c": 4.637}, "sites": [["Ba", "2a", 0, 0, 0], ["Au", "4i", 0, 0.3232, 0], ["Au", "4j", 0, 0.1804, 0.5], ["Si", "4j", 0, 0.4007, 0.5]], "relaxed_in": "r²SCAN", "starting_structure": "a calculated one from the Alexandria database"}, "ground_state": {"method": "r²SCAN", "program": "dft", "energy_above_hull_meV_per_atom": 83, "magnetic_order": "none"}, "notes_on_the_results": {"notes": ["By Löwdin's projections in the DFT code, Au1's d orbitals hold 9.68 electrons, and dxy + dx²−y² − (dxz + dyz)/2 − dz² is +0.08, with z along the axis of Vzz; Au2's d orbitals hold 9.65 electrons, and dxy + dx²−y² − (dxz + dyz)/2 − dz² is −0.10, with z along the axis of Vzz. These counts move charge from anions to cations, so they compare only between sites with like neighbours, and to about 0.03 electron. A positive imbalance makes Vzz more positive, but uneven p orbitals, which aren't counted, often outweigh it.", "The gradient at Au1 and Au2 is less sure than the known error says. Those of linear gold(I) were 11 to 38% too small, and those of square-planar gold(III) up to 1.9 mm/s off, most of all where the measured one is near zero.", "At Ba and Si, a coarser mesh of k-points may change the gradient by up to a quarter, or by 0.04 × 10²¹ V/m² where it is small.", "Where the asymmetry is near 1, Vzz's sign and axis say little."]}, "run_times": {"this_property": ["r²SCAN single point with electric field gradients (7 atoms, 2,592 k-points): 1.7 min on 4 vCPUs (Intel Xeon).", "r²SCAN single point with electric field gradients on a coarser k-mesh as a check (7 atoms, 1,344 k-points): 74 s on 4 vCPUs (Intel Xeon).", "r²SCAN single point (7 atoms, 648 k-points): 24 s on 4 vCPUs (AMD EPYC).", "Together these used 13 vCPU-minutes."]}}